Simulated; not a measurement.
{"formula": "Ag2In2SeS3", "space_group": "C2", "property": "Raman spectrum", "method": {"name": "harmonic modes at Γ, from force constants by displacements in r²SCAN+rVV10, and Born charges and Raman tensors by perturbation theory in r²SCAN, with Placzek's formula for a powder's areas at 532 nm and 300 K, off resonance", "program": "The DFT code, with our own scripts for the modes, their symmetries and their areas", "known_error": "In our tests on 40 insulators, half of 110 measured Raman lines were met within 1.4%, and nine in ten within 7%."}, "notes": ["Strongest means of largest area. Widths aren't calculated, and a narrow line may stand taller.", "Stability away from Γ wasn't calculated.", "The remaining notes are on the crystal's structure and ground state.", "r²SCAN+rVV10 puts Cu's and Ag's filled d levels too high, so such a compound's gap is typically 0.6 to 1.1 eV too narrow, and can close."], "caution": "Some of these results are doubtful; see the notes after them.", "structure": {"cell": {"a": 12.827, "b": 5.879, "c": 5.974, "beta": 117.4}, "sites": [["Ag", "4c", 0.1346, 0, 0.8647], ["In", "4c", 0.1251, 0.4866, 0.377], ["Se", "2a", 0, 0.7459, 0], ["S", "2b", 0, 0.2502, 0.5], ["S", "4c", 0.2479, 0.2338, 0.2631]], "relaxed_in": "r²SCAN+rVV10", "starting_structure": "a calculated one from the Open Quantum Materials Database"}, "values": {"lines_allowed_by_symmetry": 21, "strongest_line_cm-1": null, "strongest_line_percent_of_area": null, "strongest_line_efficiency_1e-9_per_cm_per_sr": null, "total_efficiency_1e-9_per_cm_per_sr": null, "lines": [{"frequency_cm-1": 20, "symmetry": "B", "area_percent_of_strongest": null, "kinetic_energy_and_motion": "Ag 74%"}, {"frequency_cm-1": 30, "symmetry": "A", "area_percent_of_strongest": null, "kinetic_energy_and_motion": "Ag 75%"}, {"frequency_cm-1": 48, "symmetry": "B", "area_percent_of_strongest": null, "kinetic_energy_and_motion": "Ag 52%, In 37%"}, {"frequency_cm-1": 54, "symmetry": "A", "area_percent_of_strongest": null, "kinetic_energy_and_motion": "Ag 77%, In 15%"}, {"frequency_cm-1": 68, "symmetry": "B", "area_percent_of_strongest": null, "kinetic_energy_and_motion": "In 56%, Ag 26%"}, {"frequency_cm-1": 71, "symmetry": "A", "area_percent_of_strongest": null, "kinetic_energy_and_motion": "In 59%, Ag 30%"}, {"frequency_cm-1": 110, "symmetry": "A", "area_percent_of_strongest": null, "kinetic_energy_and_motion": "Ag 44%, In 37%, Se 16%"}, {"frequency_cm-1": 125, "symmetry": "B", "area_percent_of_strongest": null, "kinetic_energy_and_motion": "In 49%, Ag 43%"}, {"frequency_cm-1": 139, "symmetry": "A", "area_percent_of_strongest": null, "kinetic_energy_and_motion": "In 68%, Ag 22%"}, {"frequency_cm-1": 145, "symmetry": "B", "area_percent_of_strongest": null, "kinetic_energy_and_motion": "Se 76%, Ag 21%"}, {"frequency_cm-1": 200, "symmetry": "A", "area_percent_of_strongest": null, "kinetic_energy_and_motion": "Se 55%, In 37%"}, {"frequency_cm-1": 201, "symmetry": "B", "area_percent_of_strongest": null, "kinetic_energy_and_motion": "S 41%, Se 31%, In 21%; stretches Ag–S"}, {"frequency_cm-1": 221, "symmetry": "A", "area_percent_of_strongest": null, "kinetic_energy_and_motion": "S 81%; stretches Ag–S"}, {"frequency_cm-1": 223, "symmetry": "B", "area_percent_of_strongest": null, "kinetic_energy_and_motion": "S 44%, Se 40%; stretches Ag–S"}, {"frequency_cm-1": 231, "symmetry": "B", "area_percent_of_strongest": null, "kinetic_energy_and_motion": "S 95%; stretches Ag–S"}, {"frequency_cm-1": 275, "symmetry": "A", "area_percent_of_strongest": null, "kinetic_energy_and_motion": "S 88%; stretches In–S and Ag–S"}, {"frequency_cm-1": 280, "symmetry": "B", "area_percent_of_strongest": null, "kinetic_energy_and_motion": "S 77%, In 20%; stretches In–S and Ag–S"}, {"frequency_cm-1": 296, "symmetry": "A", "area_percent_of_strongest": null, "kinetic_energy_and_motion": "S 86%; stretches In–S and Ag–S"}, {"frequency_cm-1": 316, "symmetry": "A", "area_percent_of_strongest": null, "kinetic_energy_and_motion": "S 86%; stretches In–S"}, {"frequency_cm-1": 317, "symmetry": "B", "area_percent_of_strongest": null, "kinetic_energy_and_motion": "S 87%; stretches In–S"}, {"frequency_cm-1": 323, "symmetry": "B", "area_percent_of_strongest": null, "kinetic_energy_and_motion": "S 95%; stretches In–S"}], "optical_modes_by_where_symmetry_allows_them": {"Raman and infrared": "10A + 11B"}, "mean_electronic_permittivity": 7.01}, "ground_state": {"method": "r²SCAN+rVV10", "program": "dft", "energy_above_hull_meV_per_atom": 7, "magnetic_order": "none"}, "notes_on_the_results": {"notes": ["In r²SCAN+rVV10 the least direct gap is only 0.69 eV, which is too small for us to rely on a response of third order. So the lines' areas are unsettled, and nothing that rests on them counts as a value.", "Its lines under 50 cm⁻¹ aren't counted among the strongest, in the shares or in the efficiencies. They lie close to the laser's own line, and their areas go nearly as the inverse square of an unsure frequency. As calculated, and in percent of the strongest line above 50 cm⁻¹, those areas are 10 at 20, 4 at 30 and 11 at 48 cm⁻¹.", "By the unsettled areas, the line of largest area above 50 cm⁻¹, at 275 cm⁻¹ and of symmetry A, has an efficiency of 4678 × 10⁻⁹ per cm and steradian, and 30% of the area of all the transverse lines above 50 cm⁻¹. Together, they have 15543 in the same unit.", "With a least direct gap of only 0.69 eV in r²SCAN+rVV10, the Raman strengths are rough, and in our test a gap of 1.2 eV gave ZnO the wrong strongest line. They grow fast as a gap narrows, so any error in the gap shows in them, and a laser of 2.33 eV that is near the real gap, or above it, gives other strengths, by resonance.", "Polar modes are given at their transverse frequencies, with only the Raman area that is scattered within about 15 cm⁻¹ of those. Their longitudinal and oblique waves scatter at other frequencies, up to 342 cm⁻¹, and are left out of the lines, the total and the shares."]}, "run_times": {"this_property": ["r²SCAN+rVV10 finite-difference Γ-point phonons with their ground state (8 atoms, 200 k-points): 2.3 min on 16 vCPUs (AMD EPYC).", "r²SCAN DFPT permittivity and Born charges with their ground state (8 atoms, 200 k-points, further k-points of its own for the field's response): 87 s on 16 vCPUs (AMD EPYC).", "r²SCAN DFPT Raman tensors and χ⁽²⁾ with their ground state (8 atoms, 4×4×4 k-mesh, 7×7×7 k-mesh for the density and further k-points of its own for the field's response): 4.7 min on 16 vCPUs (AMD EPYC).", "Together these used 2.2 vCPU-hours."]}}